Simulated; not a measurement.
{"formula": "LiBaTiF6", "space_group": "C2/c", "property": "electric field gradients and quadrupole couplings", "method": {"name": "r²SCAN+U (U = 1.4 eV on Ti)", "program": "dft", "known_error": "In our tests on 74 crystals, none a known magnet or with a U, 83 quadrupole couplings lay typically 10% from the measured ones, but small ones can be far off, and in four salts with nearly degenerate d orbitals Fe's Mössbauer splittings were mostly 1.6 to 3 times too large."}, "notes": ["The gradients are for atoms at rest. Vzz is the tensor's principal value of largest size. A coupling is the size of eQVzz/h, for the isotope's tabulated quadrupole moment Q (Stone, IAEA, INDC(NDS)-0833, 2021). A site's number counts its element's sites in the structure's order.", "The gradients are those of the magnetic state, whose order, uneven filling of the orbitals or slight distortion can give a site a gradient or an asymmetry that the structure's symmetry forbids. Where it makes a site's atoms differ, the largest is given. An NQR line leaves out the hyperfine field of that order, which would split it.", "The remaining notes are on the crystal's structure and ground state.", "In our tests on five chlorides and bromides, the gap in r²SCAN with a U was up to 1.5 eV too narrow. We have tested no fluoride, whose gap may be several eV too narrow.", "r²SCAN+U can choose the wrong magnetic order, or give one to a crystal that really has none.", "A U can give moments to a compound with one d electron that really has none, as it does the metal SrVO₃, and VO₂, whose ions really pair.", "With a U, an order of the d orbitals can distort a crystal far more than it really does."], "caution": "The crystal's structure or ground state is in some doubt; see the notes after the results.", "structure": {"cell": {"a": 5.296, "b": 9.241, "c": 11.124, "beta": 90.08}, "sites": [["Li", "4e", 0, 0.3291, 0.25], ["Ba", "4a", 0, 0, 0], ["Ti", "4e", 0, 0.6645, 0.25], ["F", "8f", 0.1188, 0.4978, 0.8496], ["F", "8f", 0.1771, 0.1905, 0.8489], ["F", "8f", 0.1907, 0.1879, 0.3515]], "relaxed_in": "r²SCAN+U (U = 1.4 eV on Ti)", "starting_structure": "a calculated one from the Alexandria database"}, "values": {"sites": {"Li": {"Vzz_1e21_V_per_m2": -0.03, "asymmetry": 0.4, "isotope": "7Li", "quadrupole_coupling_size_MHz": 0.029, "highest_NQR_line_MHz": 0.015}, "Ba": {"Vzz_1e21_V_per_m2": -7.78, "asymmetry": 0.39, "isotope": "137Ba", "quadrupole_coupling_size_MHz": 44.4, "highest_NQR_line_MHz": 22.7}, "Ti": {"Vzz_1e21_V_per_m2": 8.97, "asymmetry": 0.28, "Vzz_axis": "along b", "isotope": "49Ti", "quadrupole_coupling_size_MHz": 53.6, "highest_NQR_line_MHz": 11.4}, "F1": {"Vzz_1e21_V_per_m2": 3.52, "asymmetry": 0.43}, "F2": {"Vzz_1e21_V_per_m2": 3.54, "asymmetry": 0.25}, "F3": {"Vzz_1e21_V_per_m2": 3.83, "asymmetry": 0.66}}}, "ground_state": {"method": "r²SCAN+U", "program": "dft", "energy_above_hull_meV_per_atom": 21, "magnetic_order": "ferromagnetic", "kind_of_order_is_decided_in_this_method": false}, "notes_on_the_results": {"notes": ["The remaining notes are on the crystal's structure and ground state.", "The crystal's relaxation began in space group P-31c with 18 atoms in the primitive cell, and didn't keep that symmetry.", "The magnetic order is undecided, since the lowest states are too close to rank with confidence.", "The electrons with a U may settle in several states, and this is the lowest that a search found in this cell."]}, "run_times": {"this_property": ["r²SCAN+U single point with electric field gradients (18 atoms, 147 k-points, spin-polarised): 12 s on 16 vCPUs (AMD EPYC)."]}}